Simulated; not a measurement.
{"formula": "Pd2Al3", "space_group": "P-3m1", "property": "vacancy", "of": {"defect": "Pd vacancy", "charge": 0}, "method": {"name": "r²SCAN supercell, relaxed in a fixed cell", "program": "dft", "known_error": "In 25 pure metals the vacancy's energy was 0.3 eV from the measured one on average and up to 1.1 eV off; no alloy or metallic compound was checked, and of magnetic compounds only two oxides, whose O vacancies were 0.3 and 0.9 eV too high."}, "notes": ["It is in a supercell of 60 atoms that repeats every 9.9 Å.", "In the compound the chemical potential of Pd is at most its element's, and wherever it is lower, the vacancy costs less by as much."], "values": {"formation_energy_with_its_atom_put_in_its_element_eV": 2.8, "the_same_with_no_atom_moved_eV": 2.94, "element_as": "fcc Pd (space group Fm-3m, ferromagnetic in r²SCAN, unlike the real metal; the moments lower it by about 10 meV per atom)", "change_of_net_moment_muB": 0.0}, "structure": {"cell": {"a": 4.223, "c": 5.149}, "sites": [["Pd", "2d", "1/3", "2/3", 0.1568], ["Al", "1a", 0, 0, 0], ["Al", "2d", "1/3", "2/3", 0.6459]], "relaxed_in": "r²SCAN", "starting_structure": "a calculated one from the Materials Project"}, "ground_state": {"method": "r²SCAN", "program": "dft", "energy_above_hull_meV_per_atom": 0, "magnetic_order": "none"}, "notes_on_the_results": {"notes": ["Relaxing moves the nearest atoms: 8 Al by 0.03 Å inwards on average; 3 Pd by 0.01 Å inwards on average.", "A learned potential (PET-OMat) gave DFT its first guess, and found no other low minimum by pushing the atoms around this vacancy."]}, "run_times": {"this_property": ["The learned potential PET-OMat, relaxations of a supercell with a vacancy (59 atoms, 1 defect position): 32 s on 16 vCPUs (AMD EPYC).", "r²SCAN relaxation in a fixed cell, 2 runs (3×3×3 k-mesh): 56 s (60 atoms, 3 steps) and 86 s (59 atoms, 6 steps) on 16 vCPUs (AMD EPYC).", "r²SCAN single point, 4 runs (59 atoms): from 17 s (3×3×3 k-mesh) to 1.9 min (3×3×3 k-mesh, spin-polarised) on 16 vCPUs, summing to 4.5 min.", "r²SCAN single point, 2 runs (5 atoms): 2 s (324 k-points) and 18 s (1,920 k-points) on 4 vCPUs (AMD EPYC).", "Together these used 2.0 vCPU-hours.", "Its runs, timed or not, include those on the perfect crystal, but not any shared ones behind its element's energy."]}}